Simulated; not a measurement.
{"formula": "WNi14Ge", "space_group": "P4/mmm", "property": "altermagnetism and spin splitting", "method": {"name": "r²SCAN", "program": "dft", "known_error": "Its classing of a given order agreed with a second analysis for all 137 antiferromagnets in our tests, so it is as sure as the calculated order and structure."}, "notes": ["The values leave out spin–orbit coupling.", "The remaining notes are on the crystal's structure and ground state.", "r²SCAN can give a metal moments that are too large, or that the real one lacks, and can choose the wrong order."], "caution": "The crystal's structure or ground state is in some doubt; see the notes after the results.", "values": {"is_altermagnet": false, "largest_spin_moment_within_a_sphere_μB": 0.95}, "structure": {"cell": {"a": 5.003, "c": 6.999}, "sites": [["W", "1a", 0, 0, 0], ["Ni", "1b", 0, 0, 0.5], ["Ni", "1d", 0.5, 0.5, 0.5], ["Ni", "2e", 0, 0.5, 0.5], ["Ni", "2f", 0, 0.5, 0], ["Ni", "8r", 0.2507, 0.2507, 0.2539], ["Ge", "1c", 0.5, 0.5, 0]], "relaxed_in": "r²SCAN", "starting_structure": "a calculated one from the Alexandria database"}, "ground_state": {"method": "r²SCAN", "program": "dft", "energy_above_hull_meV_per_atom": 51, "magnetic_order": "antiferromagnetic", "kind_of_order_is_decided_in_this_method": false}, "notes_on_the_results": {"notes": ["In the calculated order, spins are parallel out to 5.59 Å, and opposed in all of the Ni1–Ni1 pairs at 7.00 Å and in all of the Ni2–Ni2 pairs at 7.00 Å. That leaves out the Ni atoms with smaller moments. An element's sites are numbered as they come in the structure. The real crystal's pattern can be another.", "It isn't an altermagnet, since a translation takes one spin's atoms to the other's, which makes the two spins' bands the same at every k-point. None of the orders that were searched is one.", "The remaining notes are on the crystal's structure and ground state.", "The magnetic order is undecided, since the lowest states are too close to rank with confidence."]}}